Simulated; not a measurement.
{"material": "amorphous Sn₆₈Zn₃₂ oxide", "nominal_atomic_percent": {"O": 62.69, "Sn": 25.37, "Zn": 11.94}, "how_its_cells_were_made": "The learned potential PET-MAD-S 1.6 cooled 6 melts of about 100 atoms (starting temperature 3300 to 3600 K) at 76 to 220 K/ps, with its pressure corrected to DFT's, to 45% of their starting temperature, and then to 300 K in a few ps. VASP, in r²SCAN+rVV10 without spin, then relaxed each glass's atoms and volume at 0 K. Springs kept the hot anions from pairing. So fast a quench leaves more disorder than a real glass has, and the composition may really crystallise or unmix.", "cells": 6, "density": {"method": "The volume that VASP's r²SCAN+rVV10 gave after the learned potential's quench.", "known_error": "It was 4% from the measured density (root mean square) in 45 oxide glasses and dense films.", "g_per_cm3": 6.3}, "thermal_conductivity": {"method": "Calculated by the harmonic theory of Allen and Feldman, in r²SCAN+rVV10 without spin, by our plane-wave PAW DFT code. That relaxed each cell's atoms again at its volume, to 0.003 eV/Å, and found its force constants by perturbation theory, at 500 eV and Γ. They were interpolated to 4×4×4 wavevectors, with the long-ranged forces of the Born charges. A mode's diffusivity sums its couplings to the others by the heat flux, and we gave that sum's delta function a Gaussian's standard deviation of 1 to 1.1 meV, which is four spacings of the lower half of the modes. The modes have Bose–Einstein statistics, and the structure is frozen at every temperature. Anharmonicity, the long free paths of sound waves, any electrons' heat and a film's interfaces are left out.", "known_error": "It usually reads low, and it failed its check on films. For about 55 bulk oxide glasses at room temperature, it gave a median 0.8 of the measured value, and 0.65 to 1.1 for eight in ten. About a quarter of those were measured as diffusivities, which we multiplied by our own heat capacities. For 19 oxide and nitride films the median was 0.8 too, but that range was 0.5 to 1.6, and it predicted the changes between one laboratory's films no better than assuming none. In–Zn and In–Ga–Zn oxides read 0.45 to 0.75, and no oxide of Hf or Zr could be checked. Other temperatures are nearly unchecked, and the cold values can be much lower still, as Si₃N₄'s was at 100 K.", "numerical_tests": "In tests on three to fourteen oxide cells each, other k-points, a higher cutoff or HSE06 moved the value at 300 K by under 2%. Twice the atoms moved Al₂O₃'s by 2%, and SiO₂'s by −1 ± 8%. VASP's force constants, with our own sum, agreed within 3% in two cells.", "at_300_k_w_per_m_k": 0.79, "its_standard_error_over_the_cells": 0.02, "by_cell_at_300_k_w_per_m_k": {"1": 0.8, "2": 0.785, "3": 0.776, "4": 0.754, "5": 0.759, "6": 0.867}, "thermal_diffusivity_at_300_k_mm2_per_s": 0.315, "by_temperature_w_per_m_k": {"100 K": 0.433, "150 K": 0.575, "200 K": 0.673, "250 K": 0.742, "300 K": 0.79, "400 K": 0.849, "500 K": 0.882, "600 K": 0.901}}, "minimum_thermal_conductivity": {"method": "Cahill and Pohl's formula, for comparison, with the speeds of sound from Voigt's averages of VASP's r²SCAN+rVV10 elastic constants. For those a learned potential proposed how the ions follow a strain.", "known_error": "For about 75 oxides and nitrides, the value at 300 K was a median 1.0 times the measured one, and 0.7 to 1.6 for eight in ten. Such cells' Young's moduli average about a fifth under the measured ones, so the speeds are probably a tenth low.", "longitudinal_and_transverse_speeds_km_per_s": [5.19, 2.66], "at_300_k_w_per_m_k": 0.96, "at_high_temperature_w_per_m_k": 1.1}, "thermodynamics": {"method": "Our harmonic sums over the same r²SCAN+rVV10 modes of our DFT code, at constant volume.", "known_error": "They weren't checked against measurements. They leave out anharmonicity, expansion, the glass transition and the configurational entropy.", "heat_capacity_j_per_g_k": {"100 K": 0.172, "150 K": 0.254, "200 K": 0.317, "250 K": 0.364, "300 K": 0.398, "400 K": 0.442, "500 K": 0.467, "600 K": 0.482}, "vibrational_entropy_at_300_k_j_per_k_and_mole_of_atoms": 20.6, "zero_point_energy_mev_per_atom": 66.0}, "vibrations": {"method": "Our sums over the same harmonic r²SCAN+rVV10 modes and Allen–Feldman diffusivities of our DFT code, with the cells pooled. A participation ratio is 1 where all atoms share a mode's energy equally.", "known_error": "They weren't checked against measurements. In four cells of various glasses, VASP's wavenumbers agreed within about 5 cm⁻¹ (root mean square). So small a cell describes the lowest band poorly, and overstates a localised mode's participation ratio.", "columns": ["per cent of the modes", "their mean diffusivity in mm²/s", "per cent of the conductivity at 300 K", "their mean participation ratio at Γ", "per cent of the infrared intensity at Γ, by the Born charges of every cell"], "by_wavenumber_per_cm": {"0 to 50": [1.5, 0.924, 5.8, 0.14, 0.1], "50 to 100": [8.1, 0.471, 15.6, 0.26, 0.9], "100 to 150": [11.0, 0.411, 18.2, 0.32, 2.0], "150 to 200": [9.8, 0.386, 14.7, 0.37, 3.7], "200 to 250": [9.2, 0.32, 11.2, 0.39, 5.7], "250 to 300": [8.2, 0.245, 7.2, 0.39, 8.0], "300 to 350": [6.1, 0.192, 4.0, 0.32, 9.4], "350 to 400": [5.5, 0.181, 3.2, 0.24, 9.9], "400 to 450": [6.1, 0.217, 3.9, 0.26, 13.7], "450 to 500": [6.2, 0.249, 4.2, 0.25, 11.7], "500 to 550": [6.0, 0.26, 3.9, 0.26, 10.4], "550 to 600": [5.6, 0.245, 3.1, 0.24, 8.5], "600 to 650": [5.4, 0.22, 2.5, 0.21, 6.2], "650 to 700": [5.1, 0.172, 1.6, 0.18, 5.1], "700 to 750": [3.4, 0.105, 0.6, 0.1, 2.4], "750 to 800": [2.1, 0.042, 0.1, 0.05, 1.5], "800 to 850": [0.8, 0.02, 0.0, 0.02, 0.9]}}, "dielectric_response": {"method": "Perturbation theory in r²SCAN+rVV10 by our DFT code, on a shifted 2×2×2 mesh, with the ions' part from the harmonic modes at Γ. One soft mode can dominate that part in a cell, so these are medians over every cell.", "known_error": "These weren't themselves checked against measurements. In 356 oxide cells both constants were a median 2% above those of a method in VASP, whose static constant erred by about 25% against measured oxides. That one was 1.6 to 1.8 times too high for five of nine films with much La or Zr, and only 0.4 to 0.6 of the four highest measured constants, those of Nb₂O₅, SrTa₂O₆, LaLuO₃ and a bismuth borate.", "electronic_dielectric_constant": 4.27, "static_dielectric_constant": 13.8, "mean_born_charges_e": {"O": -2.05, "Sn": 4.04, "Zn": 2.21}}, "notes_on_the_results": {"remarks": ["1 of the 6 melts showed Bragg peaks at first, and ended amorphous only when cooled again, faster."]}, "run_times": ["r²SCAN+rVV10 relaxation, perturbation theory with a field and Allen–Feldman sums in our DFT code, 6 runs (99 to 102 atoms): 477 to 690 s each on 16 vCPUs (AMD EPYC)."]}